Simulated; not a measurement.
{"formula": "RbAuI6", "space_group": "P-1", "property": "band gap under pressure", "method": {"name": "r²SCAN+rVV10, from cells of slightly less and more volume with the shape and atoms relaxed, at 0 K", "program": "dft", "known_error": "In our tests of r²SCAN on nine mostly stiff crystals without moments, the gap's dE/d ln V was on average 1.0 eV from the measured one and its dE/dP 7 meV per GPa, though a soft crystal's error per GPa can be many times that."}, "notes": ["The slopes leave out spin–orbit coupling, which can change them."], "caution": "The crystal's structure or ground state is in some doubt; see the notes after the results.", "structure": {"cell": {"a": 6.009, "b": 7.524, "c": 7.687, "alpha": 98.57, "beta": 97.78, "gamma": 104.6}, "sites": [["Rb", "1a", 0, 0, 0], ["Au", "1f", 0.5, 0, 0.5], ["I", "2i", 0.2137, 0.5696, 0.1209], ["I", "2i", 0.2662, 0.2367, 0.6149], ["I", "2i", 0.3861, 0.8011, 0.7479]], "relaxed_in": "r²SCAN+rVV10", "starting_structure": "a guess, made by putting other elements into another crystal's structure, and relaxing or resizing it with learned potentials"}, "values": {"gap_slope_with_pressure_meV_per_GPa": -152, "gap_slope_with_log_volume_eV": 1.45, "least_direct_gap_slope_with_log_volume_eV": 1.08, "hydrostatic_bulk_modulus_GPa": 9.5}, "ground_state": {"method": "r²SCAN+rVV10", "program": "dft", "energy_above_hull_meV_per_atom": 6, "band_gap_eV": 0.81, "band_gap_with_spin_orbit_eV": 0.73, "magnetic_order": "none"}, "notes_on_the_results": {"notes": ["With 2% less and more volume (steps of 0.02 in ln V), and the shape and atoms relaxed, the pressure changes by +0.21 and −0.18 GPa, which is a bulk modulus of 9.5 GPa. Each 1% of volume changes a by −0.25%, b by 0.33% and c by 0.85%, and the angles too.", "The r²SCAN+rVV10 gap changes by −31 meV when squeezed and by +27 meV when stretched, so dE/d ln V is 1.45 eV and dE/dP is −152.4 meV per GPa.", "The least direct gap changes by −24 meV when squeezed and by +19 meV when stretched, so its dE/d ln V is 1.08 eV and its dE/dP is −113.0 meV per GPa.", "The remaining notes are on the crystal's structure and ground state.", "The crystal's relaxation moved far from the starting structure.", "Learned potentials relaxed some other structures of this formula and put them higher, and DFT didn't calculate them, so one may still be lower.", "In our tests on compounds of Rh, Ir, Pd, Pt or Au with oxygen or a halogen, so narrow a gap in r²SCAN+rVV10 was typically 45 to 65% narrower than HSE06's, which may itself be too wide."]}, "run_times": {"this_property": ["r²SCAN+rVV10 relaxation in a fixed cell, 11 runs (8 atoms, 120 k-points): from 14 s (4 steps) to 68 s (5 steps) on 16 vCPUs, summing to 5.8 min.", "r²SCAN+rVV10 single point with band energies, 3 runs (8 atoms, bands at 80 k-points): from 9 s (80 k-points) to 17 s (72 k-points) on 16 vCPUs, summing to 35 s.", "Together these used 1.7 vCPU-hours."]}}